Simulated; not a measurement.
{"formula": "La2WO6", "space_group": "P2_12_12_1", "property": "Seebeck coefficient against doping and temperature", "of": {"carriers": "holes"}, "method": {"name": "Boltzmann equation at a constant relaxation time, on HSE06's bands without spin–orbit coupling, as our own script fitted them to its levels and r²SCAN's", "program": "The DFT code and BoltzTraP2 26.3.1", "known_error": "In our only tests with gaps over 1 eV in r²SCAN, on three oxides and TiCoSb, whose gaps reach 2.2 eV, it fell short of all 14 measured coefficients, typically by a third. Those tests were with spin–orbit coupling. Our checks add no k-points between the lines that a note describes, so a value can occasionally be off by several times what they show, above all where many bands cross near an edge, as in a supercell."}, "notes": ["Each mass is that of one parabolic band with as many holes and the same conductivity or Seebeck coefficient.", "The values without an axis are for grains of all orientations side by side.", "While one sign of carrier conducts, the coefficient depends on how the relaxation time changes with energy, and not on its length. The second set of values has scattering in proportion to the density of states, which in doped crystals missed measurements by more, nearly always falling short, and sometimes had the wrong sign.", "Doping only moves the Fermi level in the static crystal's bands, which is crude at 10²¹ per cm³. Phonon drag and polarons are left out, and whether the crystal can be so doped or so heated isn't calculated.", "The remaining notes are on the crystal's structure and ground state.", "In a wide-gap oxide of Ti, V, Nb, Ta, Mo or W, the gap in r²SCAN is typically 0 to 15% below the measured edge of absorption, by our tests."], "caution": "Some of these results are doubtful; see the notes after them.", "structure": {"cell": {"a": 7.517, "b": 10.39, "c": 12.809}, "sites": [["La", "4a", 0.02, 0.2229, 0.4131], ["La", "4a", 0.0676, 0.0844, 0.9154], ["La", "4a", 0.2367, 0.0476, 0.1739], ["La", "4a", 0.2387, 0.5544, 0.3657], ["W", "4a", 0.0353, 0.3778, 0.1308], ["W", "4a", 0.051, 0.7287, 0.819], ["O", "4a", 0.0011, 0.2928, 0.8162], ["O", "4a", 0.0227, 0.5576, 0.7701], ["O", "4a", 0.0256, 0.2033, 0.081], ["O", "4a", 0.0286, 0.9433, 0.0704], ["O", "4a", 0.0496, 0.5451, 0.2069], ["O", "4a", 0.0986, 0.9474, 0.4814], ["O", "4a", 0.1514, 0.2485, 0.6107], ["O", "4a", 0.1746, 0.6571, 0.9351], ["O", "4a", 0.1747, 0.3042, 0.2485], ["O", "4a", 0.1768, 0.8821, 0.8505], ["O", "4a", 0.1788, 0.8518, 0.2943], ["O", "4a", 0.2509, 0.5897, 0.5556]], "relaxed_in": "r²SCAN", "starting_structure": "a calculated one from the Materials Project"}, "values": {"net_doping_per_cm3": [1e+18, 1e+19, 1e+20, 1e+21], "seebeck_coefficient_microvolt_per_K": {"300 K": [728, 530, 330, 126], "600 K": [784, 586, 387, 190], "900 K": [828, 630, 432, 235]}, "seebeck_coefficient_with_scattering_by_density_of_states_microvolt_per_K": {"300 K": [722, 524, 324, 116], "600 K": [766, 567, 368, 167], "900 K": [804, 606, 408, 209]}, "seebeck_coefficient_by_axis_microvolt_per_K": {"a": {"300 K": [737, 539, 342, 162], "600 K": [845, 646, 449, 258], "900 K": [887, 689, 490, 294]}, "b": {"300 K": [724, 525, 326, 115], "600 K": [757, 558, 359, 155], "900 K": [788, 589, 391, 189]}, "c": {"300 K": [null, null, null, null], "600 K": [null, null, null, null], "900 K": [null, null, null, null]}}, "conductivity_over_relaxation_time_1e18_per_ohm_m_s": {"300 K": [0.0037, 0.037, 0.36, 3.1], "600 K": [0.0021, 0.021, 0.21, 1.8], "900 K": [0.0014, 0.014, 0.14, 1.3]}, "conductivity_over_relaxation_time_by_axis_1e18_per_ohm_m_s": {"a": {"300 K": [0.0018, 0.018, 0.17, 1.5], "600 K": [0.0014, 0.014, 0.14, 1.3], "900 K": [0.0012, 0.012, 0.12, 1.2]}, "b": {"300 K": [0.0088, 0.088, 0.87, 7.4], "600 K": [0.0044, 0.044, 0.44, 3.7], "900 K": [0.0025, 0.025, 0.25, 2.2]}, "c": {"300 K": [null, null, null, null], "600 K": [null, null, null, null], "900 K": [null, null, null, null]}}, "fermi_level_below_the_valence_band_top_eV": {"300 K": [-0.18, -0.12, -0.06, 0.02], "600 K": [-0.4, -0.28, -0.16, -0.03], "900 K": [-0.64, -0.46, -0.28, -0.1]}, "conductivity_mass_in_electron_masses": {"300 K": [7.6, 7.7, 7.8, 9.1], "600 K": [13, 13, 14, 15], "900 K": [20, 20, 20, 22]}, "seebeck_mass_in_electron_masses": {"300 K": [6.2, 6.1, 6.0, 4.8], "600 K": [4.8, 4.7, 4.7, 4.4], "900 K": [4.5, 4.5, 4.4, 4.3]}, "highest_power_factor_over_relaxation_time_1e10_W_per_m_K2_s": {"300 K": 6.1, "600 K": 6.6, "900 K": 7.2}, "doping_at_that_power_factor_per_cm3": {"300 K": 5e+20, "600 K": 9e+20, "900 K": 1e+21}, "seebeck_coefficient_at_that_power_factor_microvolt_per_K": {"300 K": 192, "600 K": 196, "900 K": 235}, "gap_of_these_bands_eV": 4.77}, "ground_state": {"method": "r²SCAN", "program": "dft", "energy_above_hull_meV_per_atom": 7, "magnetic_order": "none"}, "notes_on_the_results": {"notes": ["The holes are so heavy that they may hop rather than move in bands, which the calculation assumes.", "The bands are r²SCAN's, corrected by a fit to HSE06's own levels at 18 k-points. Near the edges the fit misses a point that is left out of it by about 5 meV, on average.", "The bands have a gap of 4.77 eV, against a gap of 3.72 eV in r²SCAN. HSE06 places f bands only roughly, so these results would be unreliable if the narrow f bands of La lay near a band edge, which this calculation doesn't tell.", "These bands leave out spin–orbit coupling, which in so large a cell could need more than the 108 GiB of memory that we gave a run. It would change the coefficient wherever it splits or moves a band's edge. In the DFT code's r²SCAN, the bands have a gap of 3.63 eV with it, and a gap of 3.72 eV without.", "The sums count the calculated bands' states within 1.2 eV of the band edges, with BoltzTraP2's limit on the Fermi function's argument (fd._FD_XMAX) set to 60. For the second set, our script finds the mean squared velocity at each energy in bins of 0.005 meV, on up to eight randomly shifted k-meshes.", "BoltzTraP2 interpolated the bands from 70 k-points that symmetry leaves distinct, and misses further points near the edges by about 4 meV. The crystal's lattice planes lie up to 12.8 Å apart, so each k-point near a band edge was put on a line of 12 across the zone, at right angles to those planes. As a check, the sums were repeated with lines of half as many, and with a Fourier series that is smoother from one line to the next, each time with other random shifts. That changes the given tables of Seebeck coefficients and conductivities by 4% or less, with a coefficient's size taken as at least 86 μV/K and at most 500. Any that it changes by over 5%, or doesn't give, is null, as is an axis's coefficient wherever its conductivity is. So is any mass or power factor that rests on one, or itself changes by over 10%, or whose best doping isn't settled.", "The highest power factor is sought among the dopings of 10¹⁷ to 10²¹ per cm³ that give the coefficient the carriers' own sign, and leave the Fermi level within 0.5 eV of the gap. At 900 K it is still rising at one of those limits.", "The remaining notes are on the crystal's structure and ground state.", "The crystal lies 7 meV per atom above another structure of this formula, one from the Materials Project in space group P2_12_12_1 too but with its atoms arranged differently."]}, "run_times": {"this_property": ["r²SCAN single point with band energies, 4 runs (72 atoms, 12 k-points): from 42 s (bands at 3 k-points) to 2.8 min (bands at 40 k-points) on 16 vCPUs (Intel Xeon), summing to 5.3 min.", "Gaussian-process model of a hybrid's correction to the bands, 3 runs: 1 to 2 s each on 4 vCPUs (AMD EPYC), summing to 5 s.", "HSE06 single point with band energies, 3 runs (72 atoms, 4 k-points, bands at 5 k-points, light settings): 2.0 to 2.1 min each on 32 vCPUs (Intel Xeon), summing to 6.2 min.", "r²SCAN single point with band energies, 2 runs (72 atoms, 12 k-points): 3.1 min (bands at 28 k-points) and 4.5 min (bands at 27 k-points) on 16 vCPUs (Intel Xeon).", "BoltzTraP2, band interpolation and Boltzmann transport, 3 runs (72 atoms, 72 bands): from 42 s to 49 s (both of those: 70 irreducible k-points) on 4 vCPUs (AMD EPYC), summing to 2.3 min.", "Together these used 6.9 vCPU-hours."]}}